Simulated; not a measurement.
{"formula": "Co2Pd", "space_group": "Pnma", "property": "band gap", "method": {"name": "HSE06, without phonons or spin–orbit coupling", "program": "dft", "known_error": "In our tests HSE06 closed several narrow gaps, of up to 0.3 eV, and an optical one of 0.75 eV. A zero can also be false where the real crystal has a lower symmetry."}, "notes": ["The remaining notes are on the crystal's structure and ground state.", "r²SCAN puts the magnetic metals Cr, Fe and Co too low in energy beside many of their compounds, so one that has been made can seem unstable, most of all where that element is among its competing phases.", "r²SCAN can give a metal moments that are too large, or that the real one lacks, and can choose the wrong order."], "values": {"band_gap_eV": 0.0}, "structure": {"cell": {"a": 4.551, "b": 4.181, "c": 7.753}, "sites": [["Co", "4c", 0.1494, 0.25, 0.0013], ["Co", "4c", 0.1874, 0.25, 0.3248], ["Pd", "4c", 0.1457, 0.25, 0.6562]], "relaxed_in": "r²SCAN", "starting_structure": "a calculated one from the Alexandria database"}, "ground_state": {"method": "r²SCAN", "program": "dft", "energy_above_hull_meV_per_atom": 68, "band_gap_eV": 0.0, "magnetic_order": "ferromagnetic"}, "notes_on_the_results": {"notes": ["Neither spin has a gap at the Fermi level in HSE06."]}, "run_times": {"this_property": ["HSE06 single point with band energies (12 atoms, 108 k-points, bands at 13 k-points, spin-polarised): 2.4 min on 16 vCPUs (Intel Xeon).", "HSE06 single point (12 atoms, 108 k-points, spin-polarised): 82 s on 16 vCPUs (AMD EPYC).", "Together these used 60 vCPU-minutes."]}}